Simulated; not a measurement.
{"formula": "Li4Sm3DyTe8", "space_group": "R-3m", "property": "refractive index and optical absorption", "method": {"name": "r²SCAN+rVV10 by independent particles, moved to HSE06's gap, without excitons, local fields, phonons or spin–orbit coupling", "program": "our DFT code", "known_error": "We have no test with 4f electrons held in the core, and in our tests on 54 other crystals with direct gaps over 1.2 eV, it missed the refractive index measured below the gap by 3% on average."}, "notes": ["If p, d or f levels of Te form a band edge, spin–orbit coupling mixes them, which can brighten a weak or forbidden transition, though not one that parity forbids. The 4f electrons of Sm and Dy are held in the core, so every transition from or to them is missing, and the real crystal can absorb light below these onsets.", "The onsets share the error of HSE06's gap. In our tests on six semiconductors with 4f electrons in the core, HSE06's gap was narrower than the measured one, mostly an edge of absorption, by 0.35 eV on average and by up to 0.6.", "The remaining notes are on the crystal's structure and ground state.", "Sm and Dy are calculated as trivalent, with their 4f electrons held in the core, so those moments and levels are left out. Their PAW files are pslibrary's, regenerated with an added f projector that was set by agreement with VASP.", "Sm's empty 4f level may really lie below the conduction band, and narrow the gap.", "Without spin–orbit coupling, a narrow gap in r²SCAN+rVV10 of a compound of Sb, Te, Hg or Tl can be too wide as well as too narrow.", "With spin–orbit coupling a gap in r²SCAN+rVV10 is usually too narrow, so it needn't be nearer the real one than the gap without.", "The ground state's values with spin–orbit coupling are our DFT code's without it, plus the changes that VASP finds in r²SCAN, since our DFT code can't add it with our PAW files that hold 4f electrons in the core."], "caution": "Some of these results are doubtful; see the notes after them.", "values": {"refractive_index_at_long_wavelengths": 2.8, "electronic_permittivity": 7.85, "refractive_index_at_589_nm": 3.26, "refractive_index_at_589_nm_by_polarisation": {"across c": 3.35, "along c": 3.08}, "birefringence_at_long_wavelengths": 0.13, "birefringence_at_589_nm": 0.268, "abbe_number": null, "onset_of_direct_absorption_at_1_per_μm_eV": 2.64, "onset_above_band_gap_eV": 1.25, "onset_of_direct_absorption_at_10_per_μm_eV": 2.7, "direct_absorption_at_589_nm_per_μm": 0.059, "efficiency_of_an_ideal_solar_cell_0.5_μm_thick_by_direct_absorption_percent": 5.9}, "structure": {"cell": {"a": 8.742, "c": 21.112}, "sites": [["Li", "3a", 0, 0, 0], ["Li", "9e", 0.5, 0, 0], ["Sm", "9d", 0.5, 0, 0.5], ["Dy", "3b", 0, 0, 0.5], ["Te", "6c", 0, 0, 0.2533], ["Te", "18h", 0.1645, 0.8355, 0.5858]], "relaxed_in": "r²SCAN+rVV10", "starting_structure": "a calculated one from the Alexandria database"}, "ground_state": {"method": "r²SCAN+rVV10", "program": "our DFT code", "energy_above_hull_meV_per_atom": 1, "magnetic_order_without_4f_moments": "none"}, "notes_on_the_results": {"notes": ["Every transition is moved up by 0.31 eV, which makes the least direct gap 1.40 eV, as in HSE06. That is also its band gap. The calculated cell is nearly 4 copies of a smaller one, whose bands it folds together, so the least direct gap here may be an indirect gap of that smaller cell.", "The transition across r²SCAN+rVV10's least direct gap, at Γ in this cell's folded zone, is forbidden or nearly so: its Kane energy 2|p|²/m is under 0.01 eV. The first transition at that point whose mean Kane energy is 1 eV or more lies 1.31 eV higher.", "Direct absorption that is under 1 per μm, but can still matter in a thick piece, begins at the least direct gap of 1.40 eV.", "The polarisations' onsets lie close together: their spread, from where one reaches 1 per μm to where all do, is 0.01 eV.", "Up to 8 eV, the mean ε₂, smoothed by 0.1 eV, has peaks of 17 at 3.0 eV and 12 at 5.5 eV.", "Light of 589 nm lies above the direct gap, so the index there is the real part of a complex one, which we haven't tested and which can change fast with the wavelength. The mean index rises by 0.7536 from 656 to 486 nm, for an Abbe number of 3.0, which doesn't count, since the crystal absorbs at or near those wavelengths.", "Sunlight (AM1.5G) offers 33.0 mA/cm² above the band gap of 1.40 eV, of which a film 500 nm thick on a mirror, with no reflection at its front, absorbs 6.1. With only the radiative loss of a perfect absorber with that gap, a film's efficiency would be 5.9%.", "Spin–orbit coupling, which is left out, narrows the band gap by an estimated 0.27 eV, and may move the onsets by as much. The absorption at 589 nm could then be much stronger.", "The remaining notes are on the crystal's structure and ground state.", "The ground state's band edges weren't searched for again with spin–orbit coupling, so its gap with that may be too wide."]}, "run_times": {"this_property": ["Our DFT code, HSE06 single point (16 atoms, 50 k-points): 4.2 min on 16 vCPUs (Intel Xeon).", "Our DFT code, r²SCAN+rVV10 single point with independent-particle optics (16 atoms, 50 k-points, 195 bands, k·p interpolation between the k-points): 73 s on 4 vCPUs (Intel Xeon).", "Our DFT code, r²SCAN+rVV10 single point with independent-particle optics (16 atoms, 50 k-points, 1 k-point for the optics, 46 empty bands): 33 s on 4 vCPUs (Intel Xeon).", "Together these used 75 vCPU-minutes."]}}